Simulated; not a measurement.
{"formula": "ScPtZn", "space_group": "Cmcm", "property": "dilute substitutional solute", "of": {"solute": "Fe"}, "method": {"name": "r²SCAN supercell, relaxed in a fixed cell and corrected for its strain", "program": "dft", "known_error": "In pure non-magnetic metals, plain r²SCAN missed 22 measured heats of solution by 0.13 eV on average and up to 0.5, 32 changes of volume by 0.6 Å³ and up to 3.8, with transition metals' the worst, and 18 bindings with a vacancy by 0.07 eV and up to 0.2, and all three heats at saturation were 0.3 to 0.7 eV too high; no compound was checked."}, "notes": ["One atom of Fe took the place of one of Zn or Pt or Sc in a supercell of 48 atoms that repeats every 10.0 Å, and the atoms were relaxed in the fixed cell. Each of three unlike sites was calculated.", "The values leave out spin–orbit coupling."], "caution": "The crystal's structure or ground state is in some doubt; see the notes after the results.", "values": {"replaces": "Zn", "heat_of_solution_from_its_element_eV": 0.65, "chemical_potential_of_the_replaced_atom_for_that_heat_from_its_element_eV": -0.41, "heat_of_solution_at_saturation_eV": 0.65, "change_of_volume_Å3_per_solute_atom": -0.2, "solute_moment_μB": 3.1}, "structure": {"cell": {"a": 4.232, "b": 9.251, "c": 5.241}, "sites": [["Sc", "4c", 0, 0.29, 0.25], ["Pt", "4c", 0, 0.599, 0.25], ["Zn", "4a", 0, 0, 0]], "relaxed_in": "r²SCAN", "starting_structure": "a calculated one from the Materials Project"}, "ground_state": {"method": "r²SCAN", "program": "dft", "energy_above_hull_meV_per_atom": 0, "magnetic_order": "none"}, "notes_on_the_results": {"notes": ["Its heat of solution on Zn is 0.65 eV, counted from ferromagnetic bcc Fe (space group Im-3m). That is for the growth of the host that favours the solute most, with a chemical potential, counted from the element at 0 K, of −0.41 eV for Zn, in equilibrium with solid ScPt from OQMD. The heat would be 0.83 eV on Pt and 0.95 eV on Sc, in the growth that favours each. So those differences needn't be site preferences. The Fe prefers the site of Zn to that of Sc by 0.50 eV where the host is grown poorest in Zn, the site of Zn to that of Pt by 0.13 eV where it is poorest in Pt, and the site of Zn to that of Sc by 0.10 eV where it is poorest in Sc. None of the compounds of Fe that were calculated would form first in that growth, so the heat at saturation is the same. The higher the heat at saturation, the less dissolves. r²SCAN puts the magnetic metal Fe too low in energy beside many of its compounds, so a heat that is counted from it may be some tenths of an eV too high, above all where the solute loses its moment.", "With the Fe on Zn, relaxing moves the nearest atoms: 2 Zn by under 0.01 Å; 4 Pt by 0.03 Å inwards; 2 Sc by 0.01 Å outwards. The Fe stays on the site, and as nearest neighbours has 4 Pt at 2.62 Å, 2 Zn at 2.62 Å and 2 Sc at 2.99 Å. By the cell's stress and the host's bulk modulus, each atom of Fe would hardly change the crystal's volume, by −0.2 Å³. The Fe has a moment of 3.13 μB. A real solute's may fluctuate or be screened, which this calculation can't show, and its size and heat depend on it. The cell has a net moment of 3.11 μB, along the solute's.", "On Pt the Fe would change the volume by −1.9 Å³, has a moment of 2.54 μB, and has 4 Zn at 2.58 Å, 5 Sc at 2.74 to 2.87 Å and 2 Pt at 3.06 Å. On Sc it would change the volume by −6.6 Å³, has a moment of 3.45 μB, and has 5 Pt at 2.72 to 2.80 Å and 6 Zn at 2.94 to 3.13 Å.", "No site between the atoms was calculated. Each cell was relaxed again after the Fe had been pushed 0.3 Å off its place, so that no symmetry could hold it. That gained no more than 0.02 eV. A lower form may still have been missed. Zero-point motion and the entropy of vibrations are left out.", "The remaining notes are on the crystal's structure and ground state.", "Learned potentials relaxed some other structures of this formula and put them higher, and DFT didn't calculate them, so one may still be lower."]}, "run_times": {"this_property": ["Choice of a supercell: 3 s on 16 vCPUs (AMD EPYC).", "r²SCAN single point, 9 runs: from 33 s (6 atoms, 1,728 k-points) to 4.8 min (48 atoms, 6×6×6 k-mesh, spin-polarised) on 16 vCPUs (AMD EPYC), summing to 18 min.", "r²SCAN relaxation in a fixed cell, 12 runs (48 atoms, 3×3×3 k-mesh): from 28 s (4 steps) to 3.6 min (spin-polarised, 5 steps) on 16 vCPUs (AMD EPYC), summing to 18 min.", "Together these used 9.7 vCPU-hours.", "Its runs, timed or not, include those on the perfect crystal, but not any shared ones behind its elements' energies and its competing phases."]}}